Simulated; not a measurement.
{"formula": "GdAgSn", "space_group": "P6_3mc", "property": "band gap", "method": {"name": "HSE06, without phonons or spin–orbit coupling", "program": "dft", "known_error": "In our tests HSE06 closed several narrow gaps, of up to 0.3 eV, and an optical one of 0.75 eV. A zero can also be false where the real crystal has a lower symmetry."}, "notes": ["The remaining notes are on the crystal's structure and ground state.", "A non-collinear magnetic order, of which none was calculated, may be lower.", "r²SCAN can choose the wrong magnetic order in a metal."], "caution": "The crystal's structure or ground state is in some doubt; see the notes after the results.", "structure": {"cell": {"a": 4.737, "c": 7.474}, "sites": [["Gd", "2a", 0, 0, 0], ["Ag", "2b", "1/3", "2/3", 0.1904], ["Sn", "2b", "1/3", "2/3", 0.7793]], "relaxed_in": "r²SCAN", "starting_structure": "a calculated one, made by putting other elements into a structure from the Materials Project or the Crystallography Open Database and relaxing it with the learned potential PET-OMat"}, "values": {"band_gap_eV": 0.0}, "ground_state": {"method": "r²SCAN", "program": "dft", "energy_above_hull_meV_per_atom": 0, "band_gap_eV": 0.0, "band_gap_with_spin_orbit_eV": 0.0, "magnetic_order": "antiferromagnetic"}, "notes_on_the_results": {"notes": ["The remaining notes are on the crystal's structure and ground state.", "Learned potentials relaxed some other structures of this formula and put them higher, and DFT didn't calculate them, so one may still be lower."]}, "run_times": {"this_property": ["HSE06 single point with band energies, 2 runs (12 atoms, 54 k-points, bands at 4 k-points, spin-polarised): 3.0 to 3.9 min each on 16 vCPUs (Intel Xeon).", "PBEsol+U single point, 2 runs (12 atoms, 12 k-points, spin-polarised): 12 to 15 s each on 4 vCPUs (Intel Xeon).", "PBEsol+U search for the lowest filling of the orbitals (12 atoms, 12 k-points, spin-polarised, light settings): 1.8 min on 4 vCPUs (Intel Xeon).", "Together these used 2.0 vCPU-hours."]}}